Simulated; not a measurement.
{"title": "A matched pair for the selective deposition of Ru: Ru(tmm)(CO)₃, with SiMe₃(NMe₂) as the inhibitor, on NiSi(010) and on SiO₂", "precursor": "Ru(tmm)(CO)₃ [tricarbonyl(trimethylenemethane)ruthenium]", "inhibitor": "SiMe₃(NMe₂) [(dimethylamino)trimethylsilane]", "co-reactant": "H₂ [hydrogen]", "series": ["Selective deposition: Ru(tmm)(CO)₃ [tricarbonyl(trimethylenemethane)ruthenium], after SiMe₃(NMe₂) [(dimethylamino)trimethylsilane], on two surfaces. The first is each member in turn, and the second is amorphous SiO₂ with 4.1 OH per nm²"], "method": "Plane-wave PAW DFT, on periodic slabs. Learned potentials quenched any glass and proposed the poses and paths, and r²SCAN+rVV10 refined the lowest, so it gives the structures, bond lengths and charges. The other functionals' energies are single points on those structures, with hybrids only where the slab has a gap. A lower pose or path may exist, and only a few sorts of first reaction were searched. On a layer those were up to three sorts at what is left of the surface, and one attack on the inhibitor.", "known_errors": "Such calculations failed our test of whether they predict a measured selectivity. A kinetic rule, which we fixed beforehand, turned their energies into a call of growth on one surface, on the other, or with no selectivity. It was right for 22 of 50 published cases (44%), where always saying “no selectivity” is right for 25. Of the 25 selective cases it got 6 and had 3 backwards, and it called 9 of the other 25 selective. Where all the functionals agreed it was right for 19 of 38. On 24 further cases it got 11, as does that same guess. This tests the slabs, the energies and that rule together, and says nothing of any one energy's accuracy. The simpler comparisons of rates that are given here weren't tested themselves, and neither they nor the methods' agreement should be read as a forecast of whether or where a film grows. Each surface is one small, ideal patch, which is taken to stay as it is. A rate is that of the most reactive site that was found, however scarce, so a face with few such sites can seem as reactive as one with many. Steps, grain boundaries, dirt, later reactions, the precursor's decomposition in the gas and the growth of nuclei are left out, so a ratio of first steps' rates isn't a film's selectivity. This method's transition states missed our check against measurements: r²SCAN+rVV10 put 18 of 19, mostly of small molecules on silicon and metals, lower against the gas than experiments do, and was off by 0.38 eV on average (76% of their mean size, or 3.7 decades in a rate at 250 °C), and rev-vdW-DF2 by 0.30 eV (59%). A second check judged r²SCAN+rVV10's mean errors by pass marks that we fixed beforehand. Its measurements are mostly of small molecules, and its desorptions mostly of weakly bound ones, near 200 K. The 55 free-energy barriers to desorption from metals were 22% off, mostly too high, which passes, but is no better than guessing one value for all (rev-vdW-DF2 was 30% off, mostly too low, and misses). Without Au and Ag r²SCAN+rVV10's error is 32%, which would miss. The 31 on bare oxides and graphite were 18% off, which passes (rev-vdW-DF2 was 29% off, and misses). The 20 prefactors of desorption were 1.5 decades off, mostly too high, which only just passes, but is no better than guessing one value for all. The 16 free-energy barriers to a first reaction on metals were 26% off, mostly too low, which misses (rev-vdW-DF2 was 26% off, mostly too low, and misses). The 14 free-energy barriers to a layer's decomposition on metals were 51% off, mostly too high, which misses, and is no better than guessing one value for all (rev-vdW-DF2 was 50% off, and misses). The worst was four times too high, in a perfect layer that left its fragments no free site, and 3 more layers gave no value. The 10 chances that a precursor reacts at a collision were 4.2 decades off, too high in 8, which misses, and is no better than guessing one value for all (rev-vdW-DF2 was 4.0 decades off, too high in 8, and misses). About half of those references are our estimates from the dose that saturates a face, whereas the calculation is for its best site. The 12 chances that H₂ or CH₄ reacts at a collision with a metal were 1.6 decades off, too high in 12, which passes (rev-vdW-DF2 was 1.0 decades off, too high in 10, and passes). The 43 full layers' densities were 27% off, which misses. On metals the outcome was right for 42 of 43 molecules that react on heating, and 18 of 27 that leave whole, which misses. Another 5 of its slowest cases hadn't ended. No rate was checked for a precursor of Mo, Ru or Hf, on a native oxide, or for any precursor on a layer. The NiSi(010) slab isn't in its lowest form. The values here count from the slab as it was prepared, unless they say otherwise. We didn't test whether a state has taken a lower form. The SiO₂ slab isn't in its lowest form. The values here count from the slab as it was prepared, unless they say otherwise.", "definitions": "Energies are electronic ones, in eV, with no zero-point term. A binding energy, a top and a reaction energy count from the surface and the molecule apart, and are negative where they lie lower. A reaction's top is its highest saddle, or what stands in for one, and its products may lie higher still. Its barrier is that top above the whole molecule's bound state, as it's given. No barrier was searched between that state and the gas or a path's start, so the desorption barrier is taken as the binding's size. A reaction's values are those of the site where its path was followed, and its product may lie lower at another. A table of the fastest reaction's rates takes each method's own fastest at each temperature. But on a layer each reaction's way in from the gas was followed too, and gives the top where it's the harder step. A layer's loss counts from the intact layer, with any co-reactant apart. It's that of one of the better-held molecules, so a weaker one may go sooner, and the last ones later. A method that has no value for it is given r²SCAN+rVV10's in the fates. Those and the uptakes are a freshly dosed layer's, before any co-reactant. A star marks what is bound to the surface, and ·H a molecule or ligand that has taken up a hydrogen.", "rates": {"about": "Rates are by transition-state theory, from each named method's energies on r²SCAN+rVV10's structures, with a value for each temperature. The spread is the range of the methods' logarithms. rev-vdW-DF2 and optB88-vdW are close kin, so their agreement shows little. Gases are ideal, with their translation, rigid rotation, symmetry number and spin. Calculated vibrations are r²SCAN+rVV10's harmonic ones, of the whole molecule and of the surface's light atoms that it engages. A small imaginary one counts as real, and any under 50 cm⁻¹ is raised to that. Estimated vibrations come from a rule of ours, which turns a gas's rigid motions into soft vibrations and is fitted to calculated ones, so their prefactors are only typical ones. On 919 calculated states, most of them outside that fit, it misses the free energy's thermal part by 12% on average (about 13-fold in a rate at 280 °C), and by far more with bulky ligands, so it's shifted to match a like calculated state where there is one. For a bulky precursor that is bonded or reacting on an insulator's layer, that shift instead comes from fits of ours to how tightly its structure is held, made on about 4,000 calculated states. With each face left out in turn, they miss those states' thermal part by 5% on average (about threefold in a rate at 250 °C). They're less sure in the most crowded states, and at a top that is no saddle. On a conductor's layer the same fits are used, and are less sure, since they were made on insulators. They're corrected there by half of their mean miss on the clean face, for that precursor or else for others. Every site is taken to cover 0.2 nm², to match the calculated one, to ignore its neighbours and to trap each molecule that strikes it while it's empty. Desorption follows from that by detailed balance. “At once” marks a constant over kT/h, about 10¹³ s⁻¹, where this theory fails and no spread is given. A reaction's rate is how fast an unreacted site is converted for good, if that were its only reaction. A product can fall back until its by-product leaves, or until a further step uses it up, which is assumed to take a second. Only the time that a site spends unreacted is counted, so a rate can exceed that step's. A layer's group that leaves as a molecule counts as lost only once it's in the gas. An H atom that splits off an arriving molecule on a metal is assumed not to return. The rate includes the wait for a molecule, so it can't exceed the collisions, and methods that all reach that limit may still differ on the barrier. Tunnelling, other conformers and a weakly bound molecule's free gliding are left out, so the spread isn't the whole error. These are single steps on an ideal face, and not rates of growth.", "celsius": [150, 250, 350], "pressures_Pa": {"inhibitor": 100, "co-reactant": 100}}, "surfaces": {"NiSi(010)": {"is": "bare NiSi(010), in the setting Pnma, whose b is the shortest axis", "note": "This five-layer slab takes a (1×2) distortion of up to 0.5 Å, which is calculated and not a measured one, and an adsorbate can change it.", "work_function_eV": {"r²SCAN+rVV10": 4.78}}, "SiO₂": {"is": "amorphous SiO₂ with 4.1 OH per nm²", "note": "This is one patch of 1.5 nm² of one glass, whose sites differ from each other and from other patches'. It has strained small rings, and hollows about 5 Å deep.", "its_form_here": "These are the values of another form of the surface, 0.02 eV below the prepared one in r²SCAN+rVV10, to which it relaxed once a molecule was taken off.", "slab's_band_edges_from_the_vacuum_eV": {"r²SCAN+rVV10": {"highest_filled": -7.92, "lowest_empty": -1.73}, "HSE06-D3(BJ)": {"highest_filled": -8.86, "lowest_empty": -1.55}}}}, "precursor_on_the_clean_surfaces": {"NiSi(010)": {"cell": "1.13 nm², 80 atoms before the gas, 3×3 k-points and 540 eV", "doubts": ["Some of these results are doubtful; see the notes after them."], "whole_molecule": {"held_by": "1 bond between its O and the face's Si, 1 bond between its C and the face's Ni, 2 bonds between its C and the face's Si and 1 bond between its Ru and the face's Si", "shortest_distances_Å": {"its O to the face's Si": 1.73, "its C to the face's Ni": 1.9, "its C to the face's Si": 1.99}, "its_most_stretched_bond": "Ru–C, by 24%", "bader_charge_of_the_bound_molecule_e": -1.85, "binding_energy_eV": {"r²SCAN+rVV10": -1.98, "rev-vdW-DF2": -1.56, "optB88-vdW": -1.59, "spread": "0.42 eV (21%)"}, "vibrations": "calculated", "desorption": {"log10_prefactor_per_second_at_250_C": 19.5, "log10_rate_constant_per_second": {"r²SCAN+rVV10": [-3.7, 0.7, 3.7], "rev-vdW-DF2": [1.4, 4.9, 7.2], "optB88-vdW": [1.0, 4.6, 7.0], "spread": [5.1, 4.2]}}}, "fastest_reaction_by_r²SCAN+rVV10_at_250_C": {"equation": "Ru(tmm)(CO)₃ → Ru(tmm)(CO)₂* + CO*, with further changes of bonds", "doubts": ["Some of these results are doubtful; see the notes after them."], "sort": "scission of its Ru–CO bond", "lengths_at_its_top_Å": {"Ru–C, parting": 2.03}, "bader_charge_of_the_gas's_atoms_at_its_end_e": -3.26, "reaction_energy_eV": {"r²SCAN+rVV10": -2.29, "rev-vdW-DF2": -1.78, "optB88-vdW": -1.77, "spread": "0.52 eV (23%)"}, "vibrations": "calculated", "log10_prefactor_per_second_at_250_C": 12.9, "notes_on_the_results": {"doubts": ["By r²SCAN+rVV10 at 250 °C its product mostly falls back, so its rate rests on the assumed further step, and would be higher if that is quicker, as when its parts move apart on the metal or one of them desorbs.", "Bonds other than its own changed too, and the energies include that."]}}, "notes_on_the_results": {"doubts": ["The bound molecule has a bond far longer than in the gas (Ru–C, by 24%), so it's only loosely called whole.", "The lowest pose, at -2.51 eV in r²SCAN+rVV10, has one of the molecule's own bonds open. It isn't taken as the bound molecule, as a reaction's path opens such a bond on its way. That can be easy, and a molecule that settles in that pose is held more firmly, and may face higher barriers, than is given."]}}, "SiO₂": {"cell": "1.45 nm², 101 atoms before the gas, 1×1 k-points and 540 eV", "whole_molecule": {"held_by": "1 hydrogen bond between its O and the face's H", "shortest_distances_Å": {"its O to the face's H": 2.04}, "bader_charge_of_the_bound_molecule_e": 0.04, "binding_energy_eV": {"r²SCAN+rVV10": -0.86, "rev-vdW-DF2": -0.73, "optB88-vdW": -1.06, "HSE06-D3(BJ)": -0.93, "ωB97M-V": -0.89, "spread": "0.33 eV (38%)"}, "vibrations": "calculated", "desorption": {"log10_prefactor_per_second_at_250_C": 17.6, "log10_rate_constant_per_second": {"r²SCAN+rVV10": [8.8, 10.5, 11.6], "rev-vdW-DF2": [10.3, 11.7, 12.7], "optB88-vdW": [6.3, 8.5, 9.9], "HSE06-D3(BJ)": [7.9, 9.8, 11.0], "ωB97M-V": [8.4, 10.2, 11.4], "spread": [4.0, 3.2, 2.8]}}}, "fastest_reaction_by_r²SCAN+rVV10_at_250_C": {"equation": "O–H* + Ru(tmm)(CO)₃ → O–Ru(CO)₃(tmm·H)*", "doubts": ["Some of these results are doubtful; see the notes after them."], "sort": "addition of the face's O–H to its tmm ligand and its Ru", "lengths_at_its_top_Å": {"O–H, parting": 1.51, "H–C, forming": 1.3, "Ru–O, forming": 3.41}, "bader_charge_of_the_gas's_atoms_at_its_end_e": 0.73, "reaction_energy_eV": {"r²SCAN+rVV10": -1.23, "rev-vdW-DF2": -1.05, "optB88-vdW": -1.39, "HSE06-D3(BJ)": -1.19, "ωB97M-V": -1.33, "spread": "0.34 eV (28%)"}, "vibrations": "calculated", "log10_prefactor_per_second_at_250_C": 12.0, "notes_on_the_results": {"doubts": ["By r²SCAN+rVV10 at 250 °C its product mostly falls back, so its rate rests on the assumed further step, and would be higher if that is quicker.", "Its reaction energy is that of a lower form of the product, to which no way was calculated."]}}, "other_reactions": [{"equation": "Ru(tmm)(CO)₃ → Ru(tmm)(CO)₂* + CO", "doubts": ["Some of these results are doubtful; see the notes after them."], "r²SCAN+rVV10": {"reaction_energy_with_the_by_product_in_the_gas_eV": 0.93}, "notes_on_the_results": {"doubts": ["Its saddle is very loose, or another motion's."]}}]}}, "inhibitor_on_the_clean_surfaces": {"NiSi(010)": {"cell": "1.13 nm², 80 atoms before the gas, 3×3 k-points and 510 eV", "whole_molecule": {"held_by": "1 bond between its N and the face's Si", "shortest_distances_Å": {"its N to the face's Si": 2.02}, "its_most_stretched_bond": "Si–N, by 7%", "bader_charge_of_the_bound_molecule_e": -0.09, "binding_energy_eV": {"r²SCAN+rVV10": -1.54, "rev-vdW-DF2": -1.28, "optB88-vdW": -1.33, "spread": "0.26 eV (17%)"}, "vibrations": "calculated", "desorption": {"log10_prefactor_per_second_at_250_C": 19.2, "log10_rate_constant_per_second": {"r²SCAN+rVV10": [1.9, 5.2, 7.4], "rev-vdW-DF2": [5.0, 7.7, 9.5], "optB88-vdW": [4.4, 7.2, 9.1], "spread": [3.1, 2.5, 2.1]}}}, "fastest_reaction_by_r²SCAN+rVV10_at_250_C": {"equation": "SiMe₃(NMe₂) → C₅H₁₄NSi* + H*, by C–H scission", "doubts": ["Some of these results are doubtful; see the notes after them."], "sort": "scission of one of its C–H bonds", "lengths_at_its_top_Å": {"C–H, parting": 1.59}, "bader_charge_of_the_gas's_atoms_at_its_end_e": -1.46, "reaction_energy_eV": {"r²SCAN+rVV10": -2.61, "rev-vdW-DF2": -2.12, "optB88-vdW": -2.16, "spread": "0.49 eV (19%)"}, "vibrations": "calculated", "log10_prefactor_per_second_at_250_C": 12.3, "notes_on_the_results": {"doubts": ["Its reaction energy is that of a lower form of the product, to which no way was calculated."]}}, "other_reactions": [{"equation": "SiMe₃(NMe₂) → SiMe₃* + NMe₂*", "r²SCAN+rVV10": {"reaction_energy_eV": -1.54}, "notes_on_the_results": {"doubts": ["At 250 °C its product mostly falls back."]}}]}, "SiO₂": {"cell": "1.45 nm², 101 atoms before the gas, 1×1 k-points and 540 eV", "whole_molecule": {"held_by": "1 hydrogen bond between its N and the face's H", "shortest_distances_Å": {"its N to the face's H": 1.61}, "its_most_stretched_bond": "Si–N, by 3%", "bader_charge_of_the_bound_molecule_e": 0.12, "binding_energy_eV": {"r²SCAN+rVV10": -1.08, "rev-vdW-DF2": -1.06, "optB88-vdW": -1.3, "HSE06-D3(BJ)": -1.18, "ωB97M-V": -1.06, "spread": "0.24 eV (22%)"}, "vibrations": "calculated", "desorption": {"log10_prefactor_per_second_at_250_C": 18.4, "log10_rate_constant_per_second": {"r²SCAN+rVV10": [6.5, 8.8, 10.3], "rev-vdW-DF2": [6.8, 9.0, 10.5], "optB88-vdW": [4.0, 6.7, 8.6], "HSE06-D3(BJ)": [5.4, 7.9], "ωB97M-V": [6.9, 9.1, 10.6]}}}, "fastest_reaction_by_r²SCAN+rVV10_at_250_C": {"equation": "O–H* + SiMe₃(NMe₂) → O–SiMe₃* + HNMe₂", "doubts": ["Some of these results are doubtful; see the notes after them."], "sort": "exchange of its NMe₂ with the face's O–H", "lengths_at_its_top_Å": {"O–H, parting": 2.16, "H–N, forming": 1.02, "Si–O, forming": 1.93}, "reaction_energy_with_the_by_product_in_the_gas_eV": {"r²SCAN+rVV10": -0.99, "rev-vdW-DF2": -0.92, "optB88-vdW": -1.02, "HSE06-D3(BJ)": -1.01, "ωB97M-V": -1.0, "spread": "0.10 eV (10%)"}, "desorption_barrier_of_the_by_product_eV": {"r²SCAN+rVV10": 0.51, "rev-vdW-DF2": 0.47, "optB88-vdW": 0.66, "HSE06-D3(BJ)": 0.54, "ωB97M-V": 0.54, "spread": "0.19 eV (37%)"}, "vibrations": "calculated", "log10_prefactor_per_second_at_250_C": 12.1, "notes_on_the_results": {"doubts": ["An approximate top stands in for its transition state, so its rate is rough.", "Its top is a saddle that a separate search of ours found, and wasn't converged again here."]}}}}, "inhibitor_layers": {"NiSi(010)": {"form": "a layer of SiC₅H₁₄N from SiMe₃(NMe₂), held by C–Si and N–Si bonds (SiMe₃(NMe₂) → SiC₅H₁₄N* + ½ H₂)", "doubts": ["Some of these results are doubtful; see the notes after them."], "molecules_in_the_cell": 1, "molecules_per_nm2": 0.9, "height_Å": 5.2, "bonds_to_the_face": {"C–Si": {"for_each_molecule": 1.0, "mean_Å": 1.9}, "N–Si": {"for_each_molecule": 1.0, "mean_Å": 2.02}}, "share_of_the_face_hidden_from_above": 0.38, "widest_opening_from_above_Å": 7.2, "energy_of_adding_the_first_eV": {"r²SCAN+rVV10": -1.83, "rev-vdW-DF2": -1.48, "optB88-vdW": -1.51, "spread": "0.35 eV (19%)"}, "loss_by_heat": {"equation": "C₅H₁₄NSi* → CH₂* + C₄H₁₂NSi*", "doubts": ["Only the scission of one of each molecule's Si–C bonds was searched. Its other bonds may part far sooner.", "Some of these results are doubtful; see the notes after them."], "reaction_energy_eV": {"r²SCAN+rVV10": 1.13, "rev-vdW-DF2": 0.98, "optB88-vdW": 0.98, "spread": "0.15 eV (13%)"}, "vibrations": "calculated and estimated", "log10_rate_of_crossing_its_top_per_molecule_per_second": {"r²SCAN+rVV10": [-11.0, -6.3, -3.2], "rev-vdW-DF2": [-8.5, -4.3, -1.5], "optB88-vdW": [-8.5, -4.3, -1.5], "spread": [2.5, 2.0, 1.7]}, "notes_on_the_results": {"doubts": ["By r²SCAN+rVV10 at 250 °C its product mostly falls back, so its rate of crossing is an upper limit on its decomposing by this path.", "In C₅H₁₄NSi* → CH₂* + C₄H₁₂NSi* nothing was followed to the gas. Its products lie where the path ended, which may be far above their lowest places. So the molecule may decompose nearly as fast as it crosses that top."]}}, "notes_on_the_results": {"doubts": ["The layer that we call full hides 38% of the face, not counting the face's own groups, and has an opening 7.2 Å wide. Molecules in another form might fill that."]}}, "SiO₂": {"form": "a layer of SiC₃H₉ from SiMe₃(NMe₂), held by Si–O bonds, in place of some of the face's H (SiMe₃(NMe₂) + H* → SiC₃H₉* + C₂H₇N)", "molecules_in_the_cell": 4, "molecules_per_nm2": 2.8, "height_Å": 3.1, "bonds_to_the_face": {"Si–O": {"for_each_molecule": 1.0, "mean_Å": 1.67}}, "share_of_the_face_hidden_from_above": 0.79, "widest_opening_from_above_Å": 3.2, "widest_opening_with_one_missing_Å": 5.1, "face's_protons_left_in_the_cell": {"O–H": 2}, "energy_of_adding_the_first_eV": {"r²SCAN+rVV10": -1.06, "rev-vdW-DF2": -0.97, "optB88-vdW": -1.11, "HSE06-D3(BJ)": -1.12, "ωB97M-V": -1.06, "spread": "0.15 eV (14%)"}, "loss_by_heat": {"equation": "C₃H₉OSi* + H* → C₃H₁₀OSi", "doubts": ["Some of these results are doubtful; see the notes after them."], "reaction_energy_with_the_by_product_in_the_gas_eV": {"r²SCAN+rVV10": 2.16, "rev-vdW-DF2": 1.95, "optB88-vdW": 2.21, "HSE06-D3(BJ)": 2.31, "ωB97M-V": 2.17, "spread": "0.36 eV (17%)"}, "vibrations": "calculated and estimated", "log10_rate_per_molecule_per_second": {"r²SCAN+rVV10": [-1.4, 1.1], "rev-vdW-DF2": [-3.7, -0.4, 1.9], "optB88-vdW": [-6.0, -1.5, 1.2], "HSE06-D3(BJ)": [-7.2, -2.5, 0.2], "ωB97M-V": [-5.7, -1.7, 0.8]}, "notes_on_the_results": {"doubts": ["Its top has no imaginary vibration among the atoms that were moved, so it's very flat, or needs more of the face to move.", "A path with a saddle 0.28 eV lower was passed over, for its poorer product or its other stages.", "The step C₃H₉OSi* + H* → C₃H₁₀OSi uses up a cell's 2 remaining acidic H, so by itself it can take at most 2 of its 4 molecules, and only thins the layer.", "The layer is crowded, in that its weakest molecule gains 0.4 eV less than a lone one in r²SCAN+rVV10. Any one molecule's loss can relieve that, so a fast loss may only thin the layer."]}}, "loss_by_H₂": {"equation": "C₃H₉Si* + H₂ → C₃H₁₀Si + H*", "doubts": ["Some of these results are doubtful; see the notes after them."], "reaction_energy_with_the_by_product_in_the_gas_eV": {"rev-vdW-DF2": 1.13, "optB88-vdW": 1.4, "HSE06-D3(BJ)": 1.21, "ωB97M-V": 1.29}, "vibrations": "calculated", "log10_rate_per_molecule_per_second": {"rev-vdW-DF2": [-24.9, -19.4, -15.7], "optB88-vdW": [-25.6, -20.0, -16.1], "HSE06-D3(BJ)": [-25.7, -16.2], "ωB97M-V": [-27.4, -21.4]}, "notes_on_the_results": {"doubts": ["The layer is crowded, in that its weakest molecule gains 0.4 eV less than a lone one in r²SCAN+rVV10. Any one molecule's loss can relieve that, so a fast loss may only thin the layer."]}}}}, "precursor_on_a_full_layer": {"NiSi(010)": {"cell": "1.13 nm², with 101 atoms in the slab and its layer, 2×2 k-points and a cutoff of 540 eV", "not_searched": ["No further reaction was searched, since in the learned potential the precursor reacts freely with the face itself."], "whole_molecule": {"held_by": "bonding of its C to the face's Si, bonding of its C to the face's Ni, bonding of its Ru to the face's Si, bonding of its O to the face's Ni and bonding of its Ru to the face's Ni", "shortest_distances_Å": {"its Ru to the face's Si": 2.56, "its C to the face's Ni": 1.85, "its C to the face's Si": 1.9}, "height_of_its_Ru_above_the_undisturbed_layer's_highest_heavy_atom_Å": -2.5, "bader_charge_of_the_bound_molecule_e": -1.67, "binding_energy_eV": {"r²SCAN+rVV10": -1.15, "rev-vdW-DF2": -0.8, "optB88-vdW": -0.86, "spread": "0.35 eV (30%)"}, "vibrations": "estimated", "desorption": {"log10_prefactor_per_second_at_250_C": 19.8, "log10_rate_constant_per_second": {"r²SCAN+rVV10": [7.0, 9.5, 11.1], "rev-vdW-DF2": [12.9, "at once"], "optB88-vdW": [10.5, 12.3, "at once"]}}}, "fastest_reaction_by_r²SCAN+rVV10_at_250_C": {"equation": "Ru(tmm)(CO)₃ → Ru(tmm)(CO)₂* + CO*", "doubts": ["Some of these results are doubtful; see the notes after them."], "sort": "scission of its Ru–CO bond", "lengths_at_its_top_Å": {"Ru–C, parting": 2.64}, "reaction_energy_eV": {"r²SCAN+rVV10": -1.92, "rev-vdW-DF2": -1.62, "optB88-vdW": -1.72, "spread": "0.30 eV (16%)"}, "vibrations": "estimated", "log10_prefactor_per_second_at_250_C": 12.9, "notes_on_the_results": {"doubts": ["By r²SCAN+rVV10 at 250 °C its product mostly falls back, so its rate rests on the assumed further step, and would be higher if that is quicker."]}}}, "SiO₂": {"note": "These take the layer as given, though r²SCAN+rVV10 doesn't show it to stay at 350 °C.", "cell": "1.45 nm², with 149 atoms in the slab and its layer, 1×1 k-points and a cutoff of 540 eV", "not_searched": ["No attack on the inhibitor was searched, since none of the usual sorts suits it and this precursor."], "whole_molecule": {"held_by": "no bond or hydrogen bond, going by distances", "shortest_distances_Å": {"its O to the face's Si": 3.42}, "height_of_its_Ru_above_the_undisturbed_layer's_highest_heavy_atom_Å": 1.5, "bader_charge_of_the_bound_molecule_e": -0.02, "binding_energy_eV": {"r²SCAN+rVV10": -0.53, "rev-vdW-DF2": -0.45, "optB88-vdW": -0.72, "HSE06-D3(BJ)": -0.57, "ωB97M-V": -0.59, "spread": "0.27 eV (51%)"}, "vibrations": "estimated", "desorption": {"log10_rate_constant_per_second": {"r²SCAN+rVV10": [12.6, "at once", "at once"], "rev-vdW-DF2": ["at once", "at once", "at once"], "optB88-vdW": [10.3, 11.7, 12.6], "HSE06-D3(BJ)": [12.1, "at once", "at once"], "ωB97M-V": [11.8, 12.9, "at once"]}}}, "other_reactions": [{"equation": "O–H* + Ru(tmm)(CO)₃ → O–Ru(CO)₃(tmm·H)*", "doubts": ["Some of these results are doubtful; see the notes after them."], "r²SCAN+rVV10": {"reaction_energy_eV": 1.49}, "notes_on_the_results": {"doubts": ["At 250 °C its product mostly falls back.", "Its saddle wasn't followed down to the reactants and the products."]}}]}}, "precursor_on_a_layer_with_one_molecule_missing": {"NiSi(010)": "The cell holds one molecule, so this is the clean surface.", "SiO₂": {"note": "These take the layer as given, though r²SCAN+rVV10 doesn't show it to stay at 350 °C.", "cell": "1.45 nm², with 137 atoms in the slab and its layer, 1×1 k-points and a cutoff of 540 eV", "not_searched": ["No attack on the inhibitor was searched, since none of the usual sorts suits it and this precursor."], "whole_molecule": {"held_by": "no bond or hydrogen bond, going by distances", "shortest_distances_Å": {"its H to the face's Si": 3.04}, "height_of_its_Ru_above_the_undisturbed_layer's_highest_heavy_atom_Å": 0.5, "bader_charge_of_the_bound_molecule_e": -0.01, "binding_energy_eV": {"r²SCAN+rVV10": -0.66, "rev-vdW-DF2": -0.52, "optB88-vdW": -0.85, "HSE06-D3(BJ)": -0.64, "ωB97M-V": -0.72, "spread": "0.33 eV (50%)"}, "vibrations": "estimated", "desorption": {"log10_prefactor_per_second_at_250_C": 17.6, "log10_rate_constant_per_second": {"r²SCAN+rVV10": [11.0, 12.3, "at once"], "rev-vdW-DF2": [12.6, "at once", "at once"], "optB88-vdW": [8.8, 10.5, 11.6], "HSE06-D3(BJ)": [12.4, "at once"], "ωB97M-V": [10.4, 11.8, 12.7]}}}, "fastest_reaction_by_r²SCAN+rVV10_at_250_C": {"equation": "O–H* + Ru(tmm)(CO)₃ → O–Ru(CO)₃(tmm·H)*", "doubts": ["Some of these results are doubtful; see the notes after them."], "sort": "addition of the face's O–H to its tmm ligand and its Ru", "lengths_at_its_top_Å": {"O–H, parting": 1.6, "H–C, forming": 1.22, "Ru–O, forming": 3.1}, "reaction_energy_eV": {"rev-vdW-DF2": 0.03, "optB88-vdW": -0.38, "HSE06-D3(BJ)": -0.05, "ωB97M-V": -0.35}, "vibrations": "estimated", "log10_prefactor_per_second_at_250_C": 12.5, "notes_on_the_results": {"doubts": ["By r²SCAN+rVV10 at 250 °C its product mostly falls back, so its rate rests on the assumed further step, and would be higher if that is quicker."]}}, "other_reactions": [{"equation": "Ru(tmm)(CO)₃ → Ru(tmm)(CO)₂* + CO", "r²SCAN+rVV10": {"reaction_energy_with_the_by_product_in_the_gas_eV": 1.1}}]}}, "comparison": {"about": "These are calculated steps on ideal slabs, and no forecast of whether or where a film grows, even where the methods agree. A rule that we built on such steps called 22 of 50 published cases of selective deposition rightly (44%), where always saying “no selectivity” gets 25. What follows comes from the same states as the rates above. The precursor's uptake is how often an empty site gains it for at least a second. Where the bound molecule stays that long, every collision is assumed to count, less any that a calculated saddle before that state turns back. Otherwise it's the collisions times the chance of its likeliest reaction that leaves its central atom there. It has a range where a product can fall back or carry that atom off, or where the whole molecule, if it ignored its neighbours, would fill most sites but leaves within a second, as the further step that uses that state up takes a second or no time. Where r²SCAN+rVV10 has a by-product leave within that second, its calculated exit is the further step, and gives no range. By our own criterion the inhibitor stays where a lone molecule takes the layer's form within 100 s at 100 Pa, and then can't return to the gas within a second. A form that loses an H to a metal, or an acidic one to a bare metallic nitride's N or a metal's adsorbed O (whose hop to the metal is assumed), stays instead unless it's over 0.2 eV uphill in free energy, with that H adsorbed or gone as H₂ at 0.1 Pa, and always where we lack the H's energy. The layer is then taken to be complete, unless heat removes one of its molecules, or takes one over the top of a scission on a metal (other than a β hydrogen's), within a second, which may only thin it, and the precursor then has no rate. Nor has it where a form that wouldn't last crosses such a top, or loses one of two fragments other than H, sooner than it returns to the gas. Otherwise, where no form stays the surface is taken to be clean, though a few molecules may still break there, and where only another form does, whose layer wasn't calculated, the precursor has no rate. A layer is full by our own cut-off on what a further molecule gains, and a missing molecule's site is as it was before the inhibitor came. Further bonds, cross-links and reactions of a molecule's leftover ligands are left out, and only a few sorts of loss were searched. A form that has given off a by-product is assumed not to return, though on a hydroxylated oxide it might, by taking a neighbouring OH's proton.", "the_inhibitor's_fate": {"NiSi(010)": {"note": "These leave out a possible way of decomposing, which wasn't searched.", "r²SCAN+rVV10": ["stays", "stays", "stays"], "rev-vdW-DF2": ["stays", "stays", "stays"], "optB88-vdW": ["stays", "stays", "stays"]}, "SiO₂": {"r²SCAN+rVV10": ["stays", "stays", "is thinned by heat"], "rev-vdW-DF2": ["stays", "stays", "is thinned by heat"], "optB88-vdW": ["stays", "stays", "is thinned by heat"], "HSE06-D3(BJ)": ["stays", "stays", "is thinned by heat"], "ωB97M-V": ["stays", "stays", "is thinned by heat"]}}, "log10_of_the_precursor's_uptake_on_NiSi(010)_over_that_on_SiO₂": {"without the inhibitor": {"r²SCAN+rVV10": [7.6, 8.0, "5.6 to 9.6"], "rev-vdW-DF2": [8.5, "5.2 to 9.6", "2.1 to 11.0"], "optB88-vdW": [4.4, "1.8 to 6.4", "-0.8 to 8.3"], "spread": [4.1, 6.2, 6.4]}}, "at_250_C": {"the inhibitor": "By r²SCAN+rVV10, on NiSi(010) the inhibitor stays, and on SiO₂ it stays. On NiSi(010) the layer that we call full hides only 38% of the face, not counting any groups of the face's own. On NiSi(010) the layer may decompose far sooner than calculated, by a scission that wasn't searched. On NiSi(010) no rate is given for the layer's loss by H₂. On SiO₂ the inhibitor's own barrier is rough, as its top is no saddle. On SiO₂ heat removes a better-held molecule of the layer in very roughly 10^1 s (C₃H₉OSi* + H* → C₃H₁₀OSi, +2.2 eV), but that uses up the acidic H, and so only thins it. What that leaves can differ from the calculated gap. On SiO₂ one more molecule would still lower the free energy, by about 0.5 eV. On SiO₂ our full layer is denser than most measured trimethylsilyl layers on silica, so a real one may block far less.", "without the inhibitor": "By r²SCAN+rVV10, on NiSi(010) the precursor is taken up by reacting (Ru(tmm)(CO)₃ → Ru(tmm)(CO)₂* + CO*, with further changes of bonds), at about 10^4 s⁻¹. On NiSi(010) that uptake is an empty site's, but most sites hold the whole molecule, and so react at about 10^3 s⁻¹. On SiO₂ the precursor is taken up by reacting (O–H* + Ru(tmm)(CO)₃ → O–Ru(CO)₃(tmm·H)*), at about 10^-4 s⁻¹. Its calculated uptake is at least tenfold faster on NiSi(010) by all 3 methods."}}}